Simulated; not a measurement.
{"formula": "C10H10Ag3N3O12S2", "space_group": "Pc", "property": "relaxed structure and formation energy", "method": {"name": "r²SCAN+rVV10", "program": "dft", "known_error": "On molecular and organic crystals with hydrogen in our tests, none with a Hubbard U, it put 14 formation energies 0.1 eV per atom below their measured enthalpies, and made volumes 5% too small, on average. Its competing phases and elements may have used any of our builds. Put on one zero, their energies agreed within 0.13 meV per atom in nine of ten, but about one magnetic run in fifty ended in another state."}, "notes": ["The hull is built from a list of measured and predicted phases of these elements, in the same method. Most of those were relaxed by a learned potential and then loosely by DFT, which in a few left the potential's cell as it was.", "In our tests the cohesive energies of 22 transition metals missed by 0.4 eV per atom on average, and a compound carries its elements' errors in proportion.", "The formation energy leaves out zero-point energy, which matters with so much hydrogen, and in our tests those of compounds rich in N–H bonds lay 0.06 to 0.19 eV per atom below their measured enthalpies.", "An organic compound can lie far above the hull and still keep, since its bonds change only over high barriers.", "The groups are judged by their atoms' distances, and leave out bonds to metals.", "A label such as Ag1 counts that element's sites, in the structure's order.", "The formation energy is relative to fcc Ag, graphite, O₂ molecules, N₂ molecules, H₂ molecules and orthorhombic S₈.", "Our list of phases has no other structure of this formula, so none was compared.", "r²SCAN+rVV10 puts Cu's and Ag's filled d levels too high, so such a compound's gap is typically 0.6 to 1.1 eV too narrow, and can close."], "caution": "Some of these results are doubtful; see the notes after them.", "structure": {"cell": {"a": 11.554, "b": 5.245, "c": 16.638, "beta": 123.29}, "sites": [["Ag", "2a", 0, 0.0851, 0], ["Ag", "2a", 0.1508, 0.2443, 0.4206], ["Ag", "2a", 0.2688, 0.2246, 0.8468], ["C", "2a", 0.4507, -0.0096, 0.724], ["C", "2a", 0.4727, 0.2168, 0.1843], ["C", "2a", 0.5771, 0.216, 0.5231], ["C", "2a", 0.5917, 0.4296, 0.4766], ["C", "2a", 0.6006, 0.3474, 0.2376], ["C", "2a", 0.6781, 0.0508, 0.369], ["C", "2a", 0.6819, 0.1482, 0.6137], ["C", "2a", 0.7014, 0.2662, 0.3275], ["C", "2a", 0.8051, 0.2924, 0.663], ["C", "2a", 0.8176, 0.4999, 0.1186], ["O", "2a", 0.0179, 0.3709, 0.526], ["O", "2a", 0.0513, 0.3917, 0.8079], ["O", "2a", 0.1081, 0.3543, 0.1416], ["O", "2a", 0.1625, 0.2426, 0.6726], ["O", "2a", 0.2319, 0.1281, 0.0306], ["O", "2a", 0.2738, 0.2222, 0.328], ["O", "2a", 0.3107, 0.429, 0.5697], ["O", "2a", 0.4166, 0.2807, 0.0137], ["O", "2a", 0.5018, 0.4987, 0.8917], ["O", "2a", 0.7636, 0.0347, 0.9519], ["O", "2a", 0.8769, 0.2506, 0.8385], ["O", "2a", 0.9735, 0.0516, 0.2786], ["N", "2a", 0.0969, 0.4176, 0.6139], ["N", "2a", 0.5511, 0.0669, 0.8133], ["N", "2a", 0.7138, 0.4386, 0.0286], ["H", "2a", 0.2088, 0.2697, 0.2603], ["H", "2a", 0.3609, 0.3133, 0.3483], ["H", "2a", 0.3561, 0.101, 0.687], ["H", "2a", 0.4819, 0.1079, 0.4855], ["H", "2a", 0.5338, 0.2264, 0.842], ["H", "2a", 0.6188, 0.5121, 0.2065], ["H", "2a", 0.6703, -0.0161, 0.6483], ["H", "2a", 0.7272, 0.2812, -0.0041], ["H", "2a", 0.7999, 0.3636, 0.3693], ["H", "2a", 0.9075, 0.3765, 0.1527], ["S", "2a", 0.3475, 0.306, 0.0656], ["S", "2a", 0.937, 0.2147, 0.7816]], "relaxed_in": "r²SCAN+rVV10", "before_relaxation": {"source": "a measured one from the Crystallography Open Database", "space_group": "Pc", "cell": {"a": 11.881, "b": 5.352, "c": 17.123, "beta": 125.21}, "sites": [["Ag", "2a", 0, 0.1162, 0], ["Ag", "2a", 0.1524, 0.2548, 0.4186], ["Ag", "2a", 0.2698, 0.2303, 0.8396], ["C", "2a", 0.452, 0.011, 0.7163], ["C", "2a", 0.4715, 0.1886, 0.1775], ["C", "2a", 0.5829, 0.2313, 0.5245], ["C", "2a", 0.5964, 0.44, 0.4782], ["C", "2a", 0.5978, 0.321, 0.2322], ["C", "2a", 0.6782, 0.0338, 0.3637], ["C", "2a", 0.6876, 0.1651, 0.6147], ["C", "2a", 0.698, 0.2451, 0.3223], ["C", "2a", 0.8099, 0.3061, 0.6644], ["C", "2a", 0.8234, 0.4933, 0.1221], ["O", "2a", 0.0192, 0.3466, 0.5217], ["O", "2a", 0.0584, 0.3919, 0.8096], ["O", "2a", 0.1061, 0.3886, 0.137], ["O", "2a", 0.158, 0.2182, 0.6664], ["O", "2a", 0.2286, 0.1068, 0.0246], ["O", "2a", 0.2777, 0.2133, 0.3231], ["O", "2a", 0.3111, 0.4658, 0.5634], ["O", "2a", 0.4076, 0.2464, 0.0081], ["O", "2a", 0.5049, 0.4928, 0.8921], ["O", "2a", 0.764, 0.0489, 0.9472], ["O", "2a", 0.8892, 0.269, 0.8384], ["O", "2a", 0.9765, 0.0326, 0.2807], ["N", "2a", 0.095, 0.3902, 0.6086], ["N", "2a", 0.553, 0.0841, 0.8069], ["N", "2a", 0.718, 0.4335, 0.0309], ["H", "2a", 0.2219, 0.279, 0.269], ["H", "2a", 0.3599, 0.25, 0.344], ["H", "2a", 0.3695, 0.099, 0.6811], ["H", "2a", 0.5014, 0.1399, 0.4924], ["H", "2a", 0.5375, 0.2116, 0.83], ["H", "2a", 0.6121, 0.4599, 0.2063], ["H", "2a", 0.6785, 0.0269, 0.6436], ["H", "2a", 0.7289, 0.3073, 0.0048], ["H", "2a", 0.7807, 0.3325, 0.3575], ["H", "2a", 0.9034, 0.3978, 0.1549], ["S", "2a", 0.344, 0.277, 0.059], ["S", "2a", 0.9442, 0.2269, 0.7832]]}}, "values": {"formation_energy_eV_per_atom": -0.494, "energy_above_hull_meV_per_atom": 316, "cohesive_energy_eV_per_atom": 4.61, "band_gap_eV": 2.73, "gap_is_direct": false, "least_direct_gap_eV": 2.85, "density_g_per_cm3": 2.96, "volume_Å3_per_atom": 10.53, "magnetic_order": "none", "covalent_groups_of_non_metals_per_formula_unit": {"C5H4NO4S": 2, "NO3": 1, "H2O": 1}, "dimensions_of_bonding": 3, "is_polar": true, "nearest_neighbours_Å": {"O–H": 0.98, "N–H": 1.04, "C–H": 1.08, "O–N": 1.25, "C–O": 1.26, "C–C": 1.36, "O–S": 1.46, "Ag–O": 2.34}, "neighbours": {"Ag1": "7 O (5 at 2.40 to 2.45 and 2 at 2.88 to 2.97 Å)", "Ag2": "6 O (5 at 2.34 to 2.61 and 1 at 2.97 Å)", "Ag3": "6 O (4 at 2.35 to 2.45 and 2 at 2.77 to 2.92 Å) [2 more O at 3.28 to 3.35 Å]", "C1 and C10": "1 H at 1.08 Å, 1 N at 1.35 Å and 1 C at 1.37 Å (N–C–C 120°)", "C2 and C9": "2 C at 1.37 to 1.41 Å (119° apart) and 1 S at 1.75 Å", "C3, C5, C7 and C8": "1 H at 1.08 Å and 2 C at 1.36 to 1.42 Å (C–C–C 120 to 121°)", "C4 and C6": "1 O at 1.26 to 1.27 Å, 1 N at 1.37 to 1.38 Å and 1 C at 1.42 Å", "O1": "1 N at 1.25 Å and 3 Ag (1 at 2.42, 1 at 2.88 and 1 at 2.97 Å)", "O2 and O5": "1 S at 1.46 to 1.47 Å and 2 Ag at 2.39 to 2.48 Å", "O3": "1 N at 1.26 Å and 1 Ag at 2.42 Å (N–O–Ag 108°)", "O4": "1 N at 1.25 Å and 2 Ag at 2.45 and 2.97 Å", "O6": "2 H at 0.98 and 0.99 Å (105° apart) and 3 Ag (1 at 2.37, 1 at 2.61 and 1 at 2.92 Å)", "O7, O8, O11 and O12": "1 S at 1.46 to 1.47 Å and 1 Ag at 2.34 to 2.41 Å (S–O–Ag 115 to 119°)", "O9": "1 C at 1.27 Å and 1 Ag at 2.77 Å (C–O–Ag 122°)", "O10": "1 C at 1.26 Å and 1 Ag at 2.40 Å (C–O–Ag 118°)", "N1": "3 O (2 at 1.25 and 1 at 1.26 Å)", "N2 and N3": "1 H at 1.04 to 1.05 Å and 2 C at 1.35 to 1.38 Å (C–N–C 124°)", "H1 and H2": "1 O at 0.98 to 0.99 Å, facing 1 O at 1.69 to 1.71 Å (O–H···O 171 to 175°)", "H3, H4, H6, H7, H9 and H10": "1 C at 1.08 Å", "H5": "1 N at 1.04 Å, facing 1 O at 1.79 Å (N–H···O 179°)", "H8": "1 N at 1.05 Å, facing 1 O at 1.65 Å (N–H···O 175°)", "S1 and S2": "3 O at 1.46 to 1.47 Å and 1 C at 1.75 Å"}, "shortest_distances_of_other_pairs_Å": {"Ag–N": 3.05, "Ag–C": 3.19, "Ag–Ag": 3.21, "Ag–S": 3.24}, "lowest_mixture_of_other_formulas": [{"formula": "NH4HCO3", "space_group": "Pccn", "share_of_atoms": 0.438, "formation_energy_eV_per_atom": -0.965, "structure_is_from": "the Materials Project"}, {"formula": "CO2", "space_group": "Pa-3", "share_of_atoms": 0.206, "formation_energy_eV_per_atom": -1.384, "structure_is_from": "the Materials Project"}, {"formula": "C3H3O3N3", "space_group": "C2/c", "share_of_atoms": 0.125, "formation_energy_eV_per_atom": -0.711, "structure_is_from": "the Materials Project"}, {"formula": "C", "share_of_atoms": 0.106}, {"formula": "Ag2S", "space_group": "P2_1/c", "share_of_atoms": 0.1, "formation_energy_eV_per_atom": -0.107, "structure_is_from": "the Materials Project"}, {"formula": "AgS2", "space_group": "Pa-3", "share_of_atoms": 0.025, "formation_energy_eV_per_atom": -0.093, "structure_is_by_analogy": true}], "energy_above_that_mixture_meV_per_atom": 316}, "measured": ["Measured at 295 K: a = 11.881 Å, b = 5.352 Å, c = 17.123 Å and β = 125.21° (Deng et al., Dalton Transactions, 2009; COD 7001843). The relaxed volume is 5.3% smaller. In the measured cell, the relaxed fractional coordinates put every atom but H within 0.22 Å of its measured place, and every H within 0.34 Å. A measured place of H is often rough, above all where it was found with X-rays, which hardly see H and put it too near the atom that it is bonded to."], "notes_on_the_results": {"notes": ["DFT reaches this structure both by itself and after a learned potential has taken the relaxation's first steps. No distortion of lower symmetry was looked for, except any that an order of spins or orbitals brings, so the crystal may be unstable against one.", "Its volume ends 5% smaller than in the measured structure from which it began.", "Through its 7 O, Ag1 shares edges with 1 Ag and 2 N, and corners with 4 Ag and 2 S. Through its 6 O, Ag2 shares edges with 2 Ag, and corners with 2 Ag (Ag–O–Ag 85 to 99°), 1 N and 4 S. Through its 6 O, Ag3 shares an edge with 1 Ag, and corners with 4 Ag (Ag–O–Ag 85 to 165°), 1 N and 2 S. Through its 3 O, N1 shares edges with 2 Ag, and corners with 2 Ag. Through its 3 O, each S shares corners with 4 Ag. That count leaves out C.", "No moments survive from a start with parallel spins.", "The band gap is indirect, from the zone-boundary point k = (0.5, 0.5, 0) to the zone-boundary point k = (0.5, 0, 0). The least direct gap lies at the zone-boundary point k = (0.5, 0, 0). Here k is in the reciprocal axes of the conventional cell."]}, "run_times": {"relaxation_and_ground_state": ["The learned potential PET-MAD, first guess at the structure, which DFT may not use (80 atoms): 60 s on 4 vCPUs (AMD EPYC).", "r²SCAN+rVV10 single point, 3 runs (80 atoms): from 29 s (12 k-points, spin-polarised) to 41 s (60 k-points) on 16 vCPUs (AMD EPYC), summing to 1.7 min.", "r²SCAN+rVV10 relaxation, 2 runs (80 atoms, 10 steps): 36 s (8 k-points) and 51 s (12 k-points) on 16 vCPUs (AMD EPYC).", "r²SCAN+rVV10 single point with band energies, 2 runs (80 atoms, 12 k-points): 43 s (bands at 33 k-points) and 81 s (bands at 63 k-points) on 16 vCPUs (AMD EPYC).", "Together these used 88 vCPU-minutes."]}}